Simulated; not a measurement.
{"film": "NiAl", "face": "NiAl(110)", "precursor": "Ni(iPr-amd)2", "co_reactants": ["Al(CH3)2Cl", "H2"], "abbreviations": {"HiPr-amd": "N,N'-diisopropylacetamidine, C8H18N2", "iPr-amd": "N,N'-diisopropylacetamidinate, C8H17N2"}, "about": "A calculated cycle of thermal atomic layer deposition (ALD), in growth on one face of the film itself, so it says nothing of nucleation on another material. Its values are calculated, and use a measurement only where they say so. The precursor and the process may never have been tried, and volatility wasn't calculated. * marks an adsorbed species, (g) a gas and (s) a solid. Formulas show which atoms are joined, and no multiple bonds.", "caveat": "In rev-vdW-DF2's tests of this slab with Cl, CO and an adatom, a finer k-mesh than the energies' moved an energy of adsorption by up to 0.02 eV (1.2%), a wider cell (where the site was the same) by 0.01 eV (1.1%), and more held layers by 0.04 eV (2.9%), where the percentages are of those energies' mean size.", "series": ["Thermal ALD on NiAl(110) with Al(CH3)2Cl and then H2, in which the metal's precursor changes", "Thermal ALD on NiAl(110) from Ni(iPr-amd)2, in which the co-reactant changes", "Thermal ALD from Ni(iPr-amd)2 and Al(CH3)2Cl and then H2, in which the film or its face changes"], "conditions": "Ni(iPr-amd)2 at 10 Pa for 2 s, then Al(CH3)2Cl at 100 Pa for 10 s, then H2 at 100 Pa for 10 s, each followed by 5 s in vacuum. Single Al(CH3)2Cl units are in equilibrium with larger molecules, which are taken to land as such units with no barrier.", "method": {"slab": "The slab was cut from the crystal at rev-vdW-DF2's lattice (a = 2.881 Å), and is 6.2 Å thick, with its lowest 50% of atoms held and Al and Ni outermost. In rev-vdW-DF2 it had the lowest surface energy of 8 endings of 5 low-index faces that aren't polar, each in its smallest cell, at chemical potentials midway between those of the film's equilibria with its two neighbouring solids.", "dft": "Plane-wave PAW DFT in our DFT code. Each adsorbed fragment and each step was calculated alone on a slab about 11 to 14 Å wide. Learned potentials proposed poses and paths, and rev-vdW-DF2 gave the structures and the adsorbates' harmonic vibrations. r²SCAN+rVV10, optB88-vdW and RPBE are single points on those. optB88-vdW is close kin to rev-vdW-DF2, so their agreement shows little. RPBE has no dispersion, and can leave a molecule unbound on those structures, which acts as a false barrier to its landing, so its kinetics means little for bulky precursors.", "network": "The steps were listed by rule: the loss of each ligand, the scissions of small fragments, chosen transfers of H and of ligands, and the ways to volatile products. A step outside that list may be faster. A metal complex or silane that any of our cycles doses is taken only in the pose in which it lands, even where a step makes it on the face. Some have a form that is lower by 0.2 to about 2 eV, so such a step can be far too slow. A larger ligand breaks down only by the one or two routes that a rough search with the learned potential PET-MAD found easiest, and takes H in one order. That choice matters: for one Ru precursor, adding other cycles' carbon fragments cut the growth 7 to 600 times, and the precursor's own deposition thousands of times. The co-reactant by itself runs on all this cycle's steps, which depend on the precursor's ligands, so its own deposit, and whether growth counts as self-limited, can differ greatly between cycles on one face.", "rates": "Harmonic transition-state theory, on the adsorbates' own modes less a saddle's lowest, with those under 50 cm⁻¹ raised to that, and ideal gases with their full entropy. There's no tunnelling, and equivalent paths count once. Diffusion and a molecule's landing in its adsorbed state are assumed to have no barrier. An atom joins or leaves a solid, with no barrier, as a bare adatom. On a flat face a lone one usually lies well above the solid, so the last ligand may leave more easily at a real step or island. A metal atom can also do so with one of the face's O, as at a kink, and in a further run with one halogen. Either can give etching, which may or may not be real. Where DFT's layers of a compound film's own elements, or of Al or Zn, gather into islands, atoms also pass straight between those and the solids, which can speed etching as well as growth, though a step's values are a lone adatom's. Other atoms first have to leave theirs.", "simulation": "Our own mean-field rate equations, with 15 sites a nm² and nothing fitted to measurements, ran from the clean face for up to 100 cycles. Residues can go on building up for thousands, so even a growth that isn't marked as still changing may later fall, or stop. By-products never return, one with a metal, Si or B but no C or H leaves no faster than its vapour pressure in that functional allows (where it isn't also a reactant, and the calculated solids and 100 Pa of O2 can make it up; RPBE's is often many powers of ten above the others', and can give false etching), and the face keeps its structure. In a cycle, residues stay on top and block the face, and a solid that their chemical potentials favour is only noted. The precursor was also run by itself, on the steps that all its cycles on this face share, and once more with its metal's carbides, nitrides, oxides and phosphides free to grow and one atomic layer of the film within reach. Any carbon of its own can also become graphite, with no barrier, in a third such run, and in no other. In those three its own O, and its N except on a nitride, are crowded as its other fragments are. No other solid has a surface of its own, so the model can miss the growth of an oxide that ends a real window. The cycles ended sooner only where they repeated exactly, or were very slow to integrate. Any others are marked as still changing if their deposit varied by over 5% plus 0.005 atoms a nm² in the last 30, unless they swing. A swing's mean can depend on the time steps. The metal and each calculated compound of the film's two elements can grow, with no barrier to nucleation or to mixing, though a bare metal atom reaches a compound only through its pure solid, and one atomic layer of the earlier film can react in each cycle, or in the whole of a reactant's run by itself. Many windows rest on that depth. Bare foreign adatoms that are under 1e-20 a site name no solid, unless the face also holds islands of them, or bare carbon chains.", "crowding": "A fragment's binding weakens as in DFT's layers of it, or of one with the same two or more atoms other than H, and steeply beyond the densest, which a small cell can make too sharp for a large ligand. Any other, and NH3, is raised by the layer's spreading pressure times its van der Waals footprint, and if it's volatile by at most its binding. Any attraction in DFT's layers is left out, unless single atoms gather into islands. A gas with a calculated vapour pressure counts as volatile above 1e-4 Pa, a sharp switch that can itself start or stop the growth. Only this cycle's own layers lend their curves, so another cycle on this face may crowd the same fragment differently. A molecule that may lie on top of the layer takes almost no room, so one that evaporates slowly can pile up past a layer. A metal complex's saddle is raised as its reactants are, and any other by the mean of its two sides. There are no hydrogen bonds between unlike species, so NH3 and H2O are hindered too much. In 5678 of our rev-vdW-DF2 calculations of a fragment or a saddle in a layer of another, made after this rule was chosen, the mean rise was 0.52 eV, and 0.80 eV by this rule, whose mean error was 0.50 eV (77% of the rises' mean size). 40% of those layers were of O, CO, Cl or F, and 75% on pure metals. A full layer can jam, since a step's products need their whole size in it, which can give a false lack of growth. Growth can be very sensitive to those sizes: making one residue 7% smaller cut one cycle's a hundredfold, and giving fragments that differ only in H their own sizes, in place of one, moved some onsets by over 200 K, in several functionals alike. The model also assumes that H crowds only H, that bare metal atoms crowd only each other, that a co-reactant's own O, N, halogen, Si, B, Al or Zn species crowd only each other (but for O beside a halide or oxide precursor), and that all the rest crowd each other. In DFT's layers those groups do crowd each other. The assumption stands in for a real layer's defects and for reactions on top of it, so the groups' amounts can add up to more than a real face holds. One further run has a single group. Where a layer was calculated in two cells, and its lone fragment binds more strongly in the wider one than in the narrower, that gain is left out, as is any smaller repulsion."}, "checks_against_measurements": ["This model missed our pass mark against published processes (70% of each outcome right, and temperatures within 50 K, better than guessing their median and 75% in order). So did an earlier version, whose cases guided its changes. It ran at its own doses, on flat faces, and is fitted to no case, but wasn't built blind to any. Growth counted, self-limited or not, at any temperature that the paper tried, unless one foreign solid stayed favoured. The figures are rev-vdW-DF2's. Its new cases are too few for a pass. Of 6 processes that grew the metal, it grew it in 3, but all of those are just old cases with one more dose. In 6 that grew an oxide or a nitride, it grew no metal, but nothing else either. For 7 precursors, its temperatures of decomposition were a mean 219 K from the published ones (42% of the absolute temperature; +162 K with its sign), or 120 K (23%; +40 K) if their carbon can become graphite, against 85 K for guessing their median. Many of the published ones are only upper bounds, and one is disputed. On the old cases, which are no test of the changes, it grew the metal in 19 of the 24 that did (RPBE in 4, and rev-vdW-DF2 in 2 if every adsorbate crowds every other), and wrongly in 3 of the 11 that didn't. It was off by 78 K (16%; +58 K) in 18 lowest reported temperatures of growth, against 47 K for guessing, and by 267 K (50%; +255 K) in 8 of decomposition, or 126 K (24%; +37 K) with graphite, against 86 K. Temperatures outside 50 to 650 °C count as those ends, and without graphite 9 of the 15 precursors didn't decompose below 650 °C. Most of the processes that grew the metal burn the ligands of Ru, Rh or Ir, and none confirms the model's growth from a chloride, or of a silicide or an aluminide.", "Against the tabulated enthalpies of 26 whole reactions of 12 precursors (halides, carbonyls and RuO₄), for each molecule of precursor, the mean absolute error was 1.57 eV (47% of the mean size) in rev-vdW-DF2, 1.59 (47%) in r²SCAN+rVV10, 1.94 (57%) in optB88-vdW and 1.76 (52%) in RPBE. Every one was too far uphill in every method, so the methods' spread doesn't show this error. VASP repeated three of them in all but RPBE, and was a further 0.05 to 0.36 eV uphill (2% to 13% of the error). In rev-vdW-DF2, 93 differences between them of over 0.3 eV (5.1 on average) were 15% off, and 95% had the right sign. So rev-vdW-DF2 missed our pass mark (0.5 eV and 15%). For 3 that burn two precursors' ligands, the mean absolute error was 5.53 eV (8.9% of the mean size) in rev-vdW-DF2, 4.46 (7.1%) in r²SCAN+rVV10, 5.67 (9.1%) in optB88-vdW and 4.88 (7.8%) in RPBE. So rev-vdW-DF2 missed our pass mark (the same).", "Against 15 barriers of small molecules on Ru, Rh, Ir and NiAl, derived from measurements (three are those of functionals that match molecular beams, one of them RPBE), the mean absolute error was 0.41 eV (46% of the mean size) in rev-vdW-DF2, 0.50 (55%) in r²SCAN+rVV10, 0.35 (39%) in optB88-vdW and 0.16 (18%) in RPBE. On average rev-vdW-DF2 put the 7 from the gas 0.56 eV (77%) too low, the 5 splittings on the surface 0.29 eV (31%) too low and the 3 recombinations 0.28 eV (22%) too high. In rev-vdW-DF2, 29 differences between them of over 0.2 eV (0.87 on average) were 58% off, and 86% had the right sign. So rev-vdW-DF2 missed our pass mark (0.2 eV and 25%, with differences under 50% off and 85% right in sign). RPBE met it. Trends between faces are barely tested. No measured case had a halogen, a precursor or a large ligand, or was on Mo or a silicide.", "Against 9 binding energies of H, O and small molecules on Ru, Rh and Ir, derived from measurements, the mean absolute error was 0.33 eV (29% of the mean size) in rev-vdW-DF2, 0.49 (43%) in r²SCAN+rVV10, 0.33 (29%) in optB88-vdW and 0.29 (25%) in RPBE. In rev-vdW-DF2, all of them were too strong. RPBE's error is mostly that of NH₃ and two alkanes, which it binds too weakly or not at all. In rev-vdW-DF2, 7 differences between them of over 0.2 eV (0.61 on average) were 25% off, and 100% had the right sign. So rev-vdW-DF2 missed our pass mark (0.2 eV and 25%, with differences under 50% off and 85% right in sign). Trends between faces are barely tested. No measured case had a halogen, a precursor or a large ligand, or was on Mo or a compound."], "this_network": {"fragments": 105, "steps": {"with a saddle": 150, "with no saddle on their lowest proposed path": 3, "dropped, since a fragment of theirs falls apart by itself": 1}, "layers": 17}, "how_steps_are_given": "Each functional's list is the reaction energy and the barrier (electronic, in eV), and log10 of the rate constant per second at 200, 300 and 400 °C. All are for the bare face, and count from reactants that lie apart, so crowding changes them. A rate is the constant times each reactant's coverage, and a landing's is for one site at its dose's pressure. The bonds and the prefactor are rev-vdW-DF2's, and the prefactor goes with the electronic barrier at 300 °C. The lists of fastest steps rank only scissions, chosen transfers and desorption, and not additions or most other reverse steps, which may be faster.", "cycle": {"simulation": "rev-vdW-DF2's at 300 °C", "outcome": "self-limited growth, off the film's composition, with solid C favoured", "its last cycle's balance for each Ni atom, to two figures, without traces but with side reactions, which an endless supply of gas can make huge": "Ni(iPr-amd)2(g) + 11 Al(CH3)2Cl(g) → 0.31 Ni2Al3(s) + 0.0099 Ni3Al4(s) + 0.34 NiAl3(s) + 0.3 Al(iPr-amd)(CH3)2(g) + 0.17 Al(iPr-amd)Cl2(g) + 2.7 Al(CH3)3(g) + 0.19 AlH(CH3)2(g) + 4.9 Al(CH3)Cl2(g) + 0.051 AlCl3(g) + 0.27 AlCl(g) + 0.42 HiPr-amd(g) + 1.1 CH3CHCH2(g) + 2.5 CH3CCH(g) + CH3CN(g) + 0.19 C2H4(g) + 0.72 C2H2(g) + 0.94 HCN(g) + 7.9 H2(g) + 0.069 NH3(g)", "route": "One closed route along that cycle's net flows, for one unit of Ni2Al3. Others run beside it, so its net reaction needn't be the balance. On balance this route takes up no H2.", "net": {"reaction": "2 Ni(iPr-amd)2(g) + 6 Al(CH3)2Cl(g) → Ni2Al3(s) + 3 Al(CH3)Cl2(g) + 2 HiPr-amd(g) + 2 CH3CHCH2(g) + 2 CH3CCH(g) + 2 CH3CN(g) + 7/2 C2H2(g) + 2 HCN(g) + 12 H2(g)", "electronic energy, and free energy at 200, 300 and 400 °C with each gas at 1 bar, in eV": {"rev-vdW-DF2": [19.14, 2.84, 0.08, -2.7], "r²SCAN+rVV10": [21.36, 5.06, 2.3, -0.48], "optB88-vdW": [19.21, 2.91, 0.15, -2.64], "RPBE": [15.95, -0.35, -3.11, -5.9]}, "agreement": "The functionals disagree on the sign at 300 °C, where they differ by up to 5.41 eV, or 384% of its mean size.", "by_other_methods": {"about": "Enthalpy at 298 K, partly from measurement. The gases and the solid's free atoms are in each method, in Gaussians, with rev-vdW-DF2's vibrations. The atoms condense by their elements' measured enthalpies of sublimation (CRC Handbook, 2000), and a compound forms from its elements in rev-vdW-DF2. It has no spin–orbit coupling, whose lowering of a heavy atom would put deposition further downhill. No rate or simulation uses it. Against the tabulated enthalpies of 12 reductions of gaseous halides and oxides by H₂, the mean absolute error was 0.46 eV (20% of the mean size) in ωB97M-V, 0.55 (23%) in ωB97M(2) and 0.35 (15%) in CCSD(T). So ωB97M-V missed our pass mark (0.5 eV and 15%). On the 26 reactions by which the slabs' methods were checked, the mean absolute error was 0.72 eV (21% of the mean size) in ωB97M-V, 0.85 (25%) in ωB97M(2) and 0.32 (9.4%) in CCSD(T). On the 3 that burn ligands, the mean absolute error was 1.68 eV (2.7% of the mean size) in ωB97M-V, 1.68 (2.7%) in ωB97M(2) and 0.32 (2.1%) in CCSD(T) (on the 1 that gave a value). No scored case had Rh or Ir. The double hybrid ωB97M(2) can break down on Ni and Co complexes: it gives 4.0 eV for Ni(CO)4 → Ni + 4 CO, over twice CCSD(T)'s 1.9. No scored case had Co.", "enthalpy_at_25_°C_eV": {"ωB97M-V": 16.78, "ωB97M(2)": 16.82}}}, "doses": [{"dose": "Ni(iPr-amd)2", "sum": "2 Ni(iPr-amd)2(g) + 3 Al* → Ni2Al3(s) + 2 HiPr-amd(g) + 2 CH3CHCH2(g) + 2 CH3CCH(g) + 2 CH3CN(g) + 3 H2(g) + 2 N*", "steps": [{"step": "Ni(iPr-amd)2(g) → Ni(iPr-amd)2*", "times": "2", "rev-vdW-DF2": [-2.07, 0.0, 3.6, 3.6, 3.6], "r²SCAN+rVV10": [-2.23, 0.0, 3.6, 3.6, 3.6], "optB88-vdW": [-2.36, 0.0, 3.6, 3.6, 3.6], "RPBE": [1.0, 1.0, -15.9, -13.9, -12.5]}, {"step": "Ni(iPr-amd)2* → Ni(iPr-amd)* + iPr-amd*", "times": "2", "rev-vdW-DF2": [-1.42, 0.21, 10.8, 11.2, 11.4], "r²SCAN+rVV10": [-1.31, 0.03, 12.6, 12.7, 12.7], "optB88-vdW": [-1.35, 0.19, 11.0, 11.3, 11.6], "RPBE": [-1.85, 0.27, 10.1, 10.6, 10.9], "bonds_at_the_saddle": "Ni–N 2.82 Å", "log10_prefactor": 13.0}, {"step": "Ni(iPr-amd)* → Ni(CH3CH(CH2)NC(CH3)NCH(CH3)CH3)* + H*", "times": "2", "rev-vdW-DF2": [0.47, 0.75, 6.1, 7.3, 8.1], "r²SCAN+rVV10": [0.25, 0.74, 6.3, 7.4, 8.2], "optB88-vdW": [0.59, 0.84, 5.1, 6.5, 7.4], "RPBE": [0.84, 0.85, 4.8, 6.1, 7.1], "bonds_at_the_saddle": "C–H 1.58 Å", "log10_prefactor": 13.9}, {"step": "Ni(CH3CH(CH2)NC(CH3)NCH(CH3)CH3)* → Ni* + CH3CH(CH2)NC(CH3)NCH(CH3)CH3*", "times": "2", "rev-vdW-DF2": [0.2, 0.42, 7.8, 8.6, 9.2], "r²SCAN+rVV10": [0.34, 0.56, 6.3, 7.4, 8.1], "optB88-vdW": [0.17, 0.42, 7.9, 8.7, 9.2], "RPBE": [0.34, 0.71, 4.8, 6.1, 7.1], "bonds_at_the_saddle": "Ni–N 3.12 Å", "log10_prefactor": 12.3}, {"step": "CH3CH(CH2)NC(CH3)NCH(CH3)CH3* → CH3CH(CH3)NC(CH3)N* + CH3CHCH2*", "times": "2", "rev-vdW-DF2": [-0.24, 0.75, 5.7, 7.1, 8.1], "r²SCAN+rVV10": [-0.3, 0.79, 5.4, 6.8, 7.8], "optB88-vdW": [-0.23, 0.71, 6.2, 7.5, 8.4], "RPBE": [-0.33, 0.94, 3.7, 5.4, 6.7], "bonds_at_the_saddle": "C–N 2.11 Å", "log10_prefactor": 13.7}, {"step": "CH3CH(CH3)NC(CH3)N* → CH3C(CH3)NC(CH3)N* + H*", "times": "2", "rev-vdW-DF2": [0.64, 1.01, 3.4, 5.0, 6.1], "r²SCAN+rVV10": [0.52, 0.98, 3.7, 5.2, 6.3], "optB88-vdW": [0.76, 1.11, 2.3, 4.1, 5.3], "RPBE": [0.81, 1.31, 0.2, 2.3, 3.8], "bonds_at_the_saddle": "C–H 1.79 Å", "log10_prefactor": 13.8}, {"step": "CH3C(CH3)NC(CH3)N* → CH3C(CH2)NC(CH3)N* + H*", "times": "2", "rev-vdW-DF2": [0.08, 0.69, 7.2, 8.2, 8.9], "r²SCAN+rVV10": [0.06, 0.74, 6.7, 7.8, 8.6], "optB88-vdW": [0.04, 0.7, 7.1, 8.1, 8.8], "RPBE": [0.03, 0.84, 5.6, 6.9, 7.8], "bonds_at_the_saddle": "C–H 1.69 Å", "log10_prefactor": 14.3}, {"step": "CH3C(CH2)NC(CH3)N* → CH3C(CH)NC(CH3)N* + H*", "times": "2", "rev-vdW-DF2": [-0.01, 0.68, 5.9, 6.9, 7.7], "r²SCAN+rVV10": [-0.24, 0.53, 7.5, 8.2, 8.8], "optB88-vdW": [0.13, 0.84, 4.2, 5.5, 6.4], "RPBE": [0.38, 1.07, 1.7, 3.5, 4.7], "bonds_at_the_saddle": "C–H 1.62 Å", "log10_prefactor": 12.9}, {"step": "CH3C(CH)NC(CH3)N* → CH3C(CH)N* + CH3CN*", "times": "2", "rev-vdW-DF2": [0.34, 1.36, -0.4, 2.0, 3.7], "r²SCAN+rVV10": [0.19, 1.37, -0.5, 2.0, 3.7], "optB88-vdW": [0.35, 1.34, -0.1, 2.2, 3.9], "RPBE": [0.39, 1.5, -1.8, 0.8, 2.7], "bonds_at_the_saddle": "N–C 2.05 Å", "log10_prefactor": 14.0}, {"step": "CH3C(CH)N* → CH3C(C)N* + H*", "times": "2", "rev-vdW-DF2": [0.48, 1.0, 3.7, 5.3, 6.5], "r²SCAN+rVV10": [0.42, 1.0, 3.6, 5.3, 6.5], "optB88-vdW": [0.52, 1.05, 3.2, 4.9, 6.1], "RPBE": [0.57, 1.1, 2.6, 4.4, 5.7], "bonds_at_the_saddle": "C–H 1.69 Å", "log10_prefactor": 14.1}, {"step": "iPr-amd* + H* → HiPr-amd*", "times": "2", "rev-vdW-DF2": [0.2, 0.8, 4.5, 6.0, 7.0], "r²SCAN+rVV10": [0.35, 0.91, 3.4, 5.1, 6.2], "optB88-vdW": [0.17, 0.84, 4.1, 5.7, 6.8], "RPBE": [-0.3, 0.78, 4.8, 6.2, 7.2], "bonds_at_the_saddle": "N–H 1.40 Å", "log10_prefactor": 13.1}, {"step": "HiPr-amd* → HiPr-amd(g)", "times": "2", "rev-vdW-DF2": [1.4, 1.4, 4.6, 7.1, 8.8], "r²SCAN+rVV10": [1.47, 1.47, 3.9, 6.4, 8.2], "optB88-vdW": [1.56, 1.56, 3.0, 5.7, 7.6], "RPBE": [0.05, 0.05, 13.0, 13.1, 13.1], "log10_prefactor": 19.4}, {"step": "CH3C(C)N* → CH3CC* + N*", "times": "2", "rev-vdW-DF2": [0.04, 1.23, 1.0, 3.3, 4.9], "r²SCAN+rVV10": [-0.06, 1.27, 0.6, 2.9, 4.6], "optB88-vdW": [0.0, 1.18, 1.7, 3.8, 5.3], "RPBE": [0.15, 1.2, 1.4, 3.6, 5.2], "bonds_at_the_saddle": "C–N 2.08 Å", "log10_prefactor": 14.1}, {"step": "CH3CHCH2* → CH3CHCH2(g)", "times": "2", "rev-vdW-DF2": [0.42, 0.42, 13.0, 13.1, 13.1], "r²SCAN+rVV10": [0.55, 0.55, 11.7, 12.5, 13.1], "optB88-vdW": [0.38, 0.38, 13.0, 13.1, 13.1], "RPBE": [-0.35, 0.0, 13.0, 13.1, 13.1], "log10_prefactor": 16.7}, {"step": "CH3CC* + H* → CH3CCH*", "times": "2", "rev-vdW-DF2": [-0.39, 0.94, 3.6, 5.4, 6.7], "r²SCAN+rVV10": [-0.33, 0.98, 3.2, 5.1, 6.4], "optB88-vdW": [-0.42, 1.0, 3.0, 4.9, 6.2], "RPBE": [-0.5, 0.85, 4.6, 6.2, 7.3], "bonds_at_the_saddle": "C–H 1.58 Å", "log10_prefactor": 13.7}, {"step": "CH3CCH* → CH3CCH(g)", "times": "2", "rev-vdW-DF2": [2.01, 2.01, -3.4, 0.2, 2.7], "r²SCAN+rVV10": [2.29, 2.29, -6.5, -2.4, 0.5], "optB88-vdW": [1.94, 1.94, -2.7, 0.8, 3.2], "RPBE": [1.13, 1.13, 5.8, 7.8, 9.2], "log10_prefactor": 17.8}, {"step": "CH3CN* → CH3CN(g)", "times": "2", "rev-vdW-DF2": [1.11, 1.11, 5.4, 7.4, 8.7], "r²SCAN+rVV10": [1.38, 1.38, 2.6, 5.0, 6.7], "optB88-vdW": [1.07, 1.07, 5.9, 7.8, 9.1], "RPBE": [0.13, 0.13, 13.0, 13.1, 13.1], "log10_prefactor": 17.2}, {"step": "2 H* → H2*", "times": "3", "note": "Its top is the highest of several saddles.", "rev-vdW-DF2": [0.57, 0.78, 5.4, 6.9, 7.9], "r²SCAN+rVV10": [0.86, 0.87, 4.4, 6.1, 7.3], "optB88-vdW": [0.44, 0.78, 5.5, 7.0, 8.0], "RPBE": [0.36, 0.74, 5.8, 7.3, 8.3], "bonds_at_the_saddle": "H–H 1.26 Å", "log10_prefactor": 13.8}, {"step": "H2* → H2(g)", "times": "3", "rev-vdW-DF2": [0.04, 0.04, 11.8, 11.7, 11.6], "r²SCAN+rVV10": [0.04, 0.04, 11.8, 11.7, 11.6], "optB88-vdW": [0.05, 0.05, 11.6, 11.6, 11.5], "RPBE": [-0.01, 0.0, 12.3, 12.1, 11.9], "log10_prefactor": 12.0}, {"step": "Ni* → Ni(s)", "times": "2", "reaction_energy_eV": {"rev-vdW-DF2": -0.96, "r²SCAN+rVV10": -1.2, "optB88-vdW": -0.92, "RPBE": -0.87}}, {"step": "2/3 Ni(s) + Al* → 1/3 Ni2Al3(s)", "times": "3", "reaction_energy_eV": {"rev-vdW-DF2": -1.22, "r²SCAN+rVV10": -1.33, "optB88-vdW": -1.2, "RPBE": -1.33}}]}, {"dose": "Al(CH3)2Cl", "sum": "6 Al(CH3)2Cl(g) + 2 N* → 3 Al(CH3)Cl2(g) + 3 Al* + 7/2 C2H2(g) + 2 HCN(g) + 9 H2(g)", "steps": [{"step": "Al(CH3)2Cl(g) → Al(CH3)2Cl*", "times": "6", "rev-vdW-DF2": [-1.16, 0.0, 4.7, 4.9, 4.8], "r²SCAN+rVV10": [-1.28, 0.0, 4.0, 4.8, 4.8], "optB88-vdW": [-1.21, 0.0, 4.5, 4.9, 4.8], "RPBE": [-0.26, 0.0, 2.6, 2.4, 2.2]}, {"step": "Al(CH3)2Cl* → Al(CH3)Cl* + CH3*", "times": "6", "rev-vdW-DF2": [0.03, 0.27, 9.7, 10.2, 10.6], "r²SCAN+rVV10": [-0.17, 0.26, 9.8, 10.3, 10.6], "optB88-vdW": [0.18, 0.29, 9.5, 10.0, 10.4], "RPBE": [0.16, 0.32, 9.2, 9.8, 10.2], "bonds_at_the_saddle": "Al–C 2.88 Å", "log10_prefactor": 12.6}, {"step": "Al(CH3)Cl* → AlCl* + CH3*", "times": "3", "rev-vdW-DF2": [0.58, 0.76, 4.1, 5.5, 6.4], "r²SCAN+rVV10": [0.43, 0.73, 4.4, 5.7, 6.7], "optB88-vdW": [0.68, 0.78, 3.9, 5.3, 6.3], "RPBE": [0.68, 0.86, 3.1, 4.7, 5.8], "bonds_at_the_saddle": "Al–C 2.99 Å", "log10_prefactor": 12.2}, {"step": "AlCl* → Al* + Cl*", "times": "3", "rev-vdW-DF2": [1.08, 1.11, 0.6, 2.6, 4.1], "r²SCAN+rVV10": [1.2, 1.29, -1.3, 1.1, 2.7], "optB88-vdW": [1.1, 1.12, 0.4, 2.5, 4.0], "RPBE": [1.43, 1.47, -3.2, -0.5, 1.4], "bonds_at_the_saddle": "Al–Cl 3.38 Å", "log10_prefactor": 12.4}, {"step": "Al(CH3)Cl* + Cl* → Al(CH3)Cl2*", "times": "3", "rev-vdW-DF2": [-0.27, 0.1, 11.2, 11.4, 11.6], "r²SCAN+rVV10": [-0.16, 0.18, 10.4, 10.8, 11.0], "optB88-vdW": [-0.36, 0.08, 11.4, 11.6, 11.7], "RPBE": [-0.37, 0.14, 10.8, 11.0, 11.2], "bonds_at_the_saddle": "Al–Cl 2.62 Å", "log10_prefactor": 12.3}, {"step": "Al(CH3)Cl2* → Al(CH3)Cl2(g)", "times": "3", "rev-vdW-DF2": [1.54, 1.54, 1.4, 4.1, 6.0], "r²SCAN+rVV10": [1.68, 1.68, -0.1, 2.9, 4.9], "optB88-vdW": [1.58, 1.58, 1.0, 3.7, 5.6], "RPBE": [0.63, 0.63, 11.2, 12.1, 12.8], "log10_prefactor": 17.6}, {"step": "CH3* → CH2* + H*", "times": "9", "rev-vdW-DF2": [0.4, 0.87, 5.1, 6.5, 7.5], "r²SCAN+rVV10": [0.36, 0.89, 5.0, 6.4, 7.5], "optB88-vdW": [0.43, 0.92, 4.6, 6.1, 7.2], "RPBE": [0.53, 0.96, 4.2, 5.8, 6.9], "bonds_at_the_saddle": "C–H 1.88 Å", "log10_prefactor": 14.2}, {"step": "CH2* → CH* + H*", "times": "9", "rev-vdW-DF2": [-0.35, 0.29, 10.6, 11.1, 11.4], "r²SCAN+rVV10": [-0.42, 0.27, 10.8, 11.2, 11.5], "optB88-vdW": [-0.31, 0.34, 10.1, 10.6, 11.0], "RPBE": [-0.32, 0.3, 10.5, 11.0, 11.3], "bonds_at_the_saddle": "C–H 1.61 Å", "log10_prefactor": 13.6}, {"step": "2 CH* → C2H2*", "times": "7/2", "rev-vdW-DF2": [-0.52, 0.97, 2.6, 4.4, 5.7], "r²SCAN+rVV10": [-0.52, 1.05, 1.7, 3.7, 5.1], "optB88-vdW": [-0.5, 0.96, 2.7, 4.5, 5.8], "RPBE": [-0.55, 0.98, 2.5, 4.3, 5.6], "bonds_at_the_saddle": "C–C 2.20 Å", "log10_prefactor": 13.0}, {"step": "C2H2* → C2H2(g)", "times": "7/2", "rev-vdW-DF2": [2.15, 2.15, -5.3, -1.4, 1.3], "r²SCAN+rVV10": [2.46, 2.46, -8.5, -4.1, -1.0], "optB88-vdW": [2.06, 2.06, -4.3, -0.6, 2.0], "RPBE": [1.46, 1.46, 2.0, 4.6, 6.5], "log10_prefactor": 17.5}, {"step": "CH* + N* → HCN*", "times": "2", "rev-vdW-DF2": [0.12, 1.43, -2.3, 0.4, 2.3], "r²SCAN+rVV10": [0.14, 1.59, -4.0, -1.0, 1.0], "optB88-vdW": [0.18, 1.44, -2.4, 0.3, 2.2], "RPBE": [0.03, 1.35, -1.4, 1.1, 2.8], "bonds_at_the_saddle": "C–N 1.97 Å", "log10_prefactor": 12.9}, {"step": "HCN* → HCN(g)", "times": "2", "rev-vdW-DF2": [1.23, 1.23, 4.2, 6.4, 7.9], "r²SCAN+rVV10": [1.52, 1.52, 1.1, 3.8, 5.7], "optB88-vdW": [1.16, 1.16, 4.9, 7.0, 8.4], "RPBE": [0.42, 0.42, 12.9, 13.1, 13.1], "log10_prefactor": 17.2}, {"step": "2 H* → H2*", "times": "9", "values": "as above"}, {"step": "H2* → H2(g)", "times": "9", "values": "as above"}]}]}, "competing_reactions": {"fastest_steps_of_each_reactant_and_ligand": {"Ni(iPr-amd)2*": [{"step": "Ni(iPr-amd)2* → Ni(iPr-amd)* + iPr-amd*", "values": "as above"}, {"step": "Ni(iPr-amd)2* + H* → Ni(iPr-amd)* + HiPr-amd*", "note": "Its top is the highest of several saddles.", "rev-vdW-DF2": [-1.22, 0.49, 7.6, 8.6, 9.2], "r²SCAN+rVV10": [-0.97, 0.64, 6.1, 7.3, 8.1], "optB88-vdW": [-1.18, 0.55, 7.0, 8.1, 8.8], "RPBE": [-2.15, 0.6, 6.5, 7.6, 8.4], "bonds_at_the_saddle": "Ni–N 1.99 Å, N–H 1.46 Å", "log10_prefactor": 12.9}, {"step": "Ni(iPr-amd)2* → Ni(CH3CH(CH2)NC(CH3)NCH(CH3)CH3)(iPr-amd)* + H*", "rev-vdW-DF2": [-0.84, 0.97, 3.9, 5.5, 6.6], "r²SCAN+rVV10": [-0.94, 0.77, 6.1, 7.2, 8.1], "optB88-vdW": [-0.71, 1.09, 2.6, 4.4, 5.7], "RPBE": [-0.17, 1.24, 1.0, 3.1, 4.5], "bonds_at_the_saddle": "C–H 1.60 Å", "log10_prefactor": 14.0}, {"step": "Ni(iPr-amd)2* → Ni(iPr-amd)2(g)", "rev-vdW-DF2": [2.07, 2.07, -0.2, 3.6, 6.2], "r²SCAN+rVV10": [2.23, 2.23, -1.9, 2.2, 5.0], "optB88-vdW": [2.36, 2.36, -3.3, 1.0, 4.0], "RPBE": [-1.0, 0.0, 13.0, 13.1, 13.1], "log10_prefactor": 21.8}], "Al(CH3)2Cl*": [{"step": "Al(CH3)2Cl* → Al(CH3)2* + Cl*", "rev-vdW-DF2": [0.18, 0.21, 10.9, 11.3, 11.5], "r²SCAN+rVV10": [0.05, 0.13, 11.8, 12.0, 12.1], "optB88-vdW": [0.27, 0.27, 10.3, 10.8, 11.1], "RPBE": [0.25, 0.31, 9.8, 10.4, 10.8], "bonds_at_the_saddle": "Al–Cl 3.52 Å", "log10_prefactor": 13.1}, {"step": "Al(CH3)2Cl* → Al(CH3)Cl* + CH3*", "values": "as above"}, {"step": "Al(CH3)2Cl* → Al(CH3)2Cl(g)", "rev-vdW-DF2": [1.16, 1.16, 5.7, 7.7, 9.0], "r²SCAN+rVV10": [1.28, 1.28, 4.4, 6.6, 8.1], "optB88-vdW": [1.21, 1.21, 5.1, 7.2, 8.6], "RPBE": [0.26, 0.26, 13.0, 13.1, 13.1], "log10_prefactor": 17.9}], "H2*": [{"step": "H2* → H2(g)", "values": "as above"}, {"step": "H2* → 2 H*", "note": "Its top is the highest of several saddles.", "rev-vdW-DF2": [-0.57, 0.21, 8.8, 9.0, 9.2], "r²SCAN+rVV10": [-0.86, 0.01, 10.9, 10.8, 10.7], "optB88-vdW": [-0.44, 0.33, 7.5, 8.0, 8.3], "RPBE": [-0.36, 0.38, 6.9, 7.5, 7.9], "bonds_at_the_saddle": "H–H 1.26 Å", "log10_prefactor": 10.9}], "iPr-amd*": [{"step": "iPr-amd* → CH3CH(CH2)NC(CH3)NCH(CH3)CH3* + H*", "rev-vdW-DF2": [0.41, 1.2, 1.0, 3.0, 4.4], "r²SCAN+rVV10": [0.22, 1.14, 1.6, 3.5, 4.8], "optB88-vdW": [0.5, 1.31, -0.2, 2.0, 3.6], "RPBE": [0.64, 1.38, -1.1, 1.3, 3.0], "bonds_at_the_saddle": "C–H 1.56 Å", "log10_prefactor": 13.5}, {"step": "iPr-amd* → CH3CH(CH3)NC(CH3)NC(CH3)CH3* + H*", "rev-vdW-DF2": [0.5, 1.2, 1.0, 2.9, 4.3], "r²SCAN+rVV10": [0.32, 1.16, 1.5, 3.3, 4.6], "optB88-vdW": [0.64, 1.33, -0.3, 1.9, 3.4], "RPBE": [0.83, 1.72, -4.5, -1.6, 0.4], "bonds_at_the_saddle": "C–H 1.65 Å", "log10_prefactor": 13.5}], "CH3*": [{"step": "CH3* → CH2* + H*", "values": "as above"}, {"step": "CH3* → CH3(g)", "rev-vdW-DF2": [1.69, 1.69, -0.5, 2.4, 4.4], "r²SCAN+rVV10": [1.69, 1.69, -0.6, 2.4, 4.4], "optB88-vdW": [1.59, 1.59, 0.5, 3.3, 5.2], "RPBE": [1.12, 1.12, 5.5, 7.4, 8.7], "log10_prefactor": 17.2}]}, "the_precursor_alone": {"about": "One dose and purge of the precursor on the clean face at 400 °C, in rev-vdW-DF2's simulation.", "gases_given_off_less_taken_up_per_nm2": {"H2(g)": 14, "CH3CN(g)": 4.7, "CH3CHCH2(g)": 4.7, "Ni(iPr-amd)2(g)": -3.7, "CH3CCH(g)": 2.0, "HCN(g)": 1.9, "HiPr-amd(g)": 1.8}, "left_on_each_nm2": {"C2*": 3.0, "N*": 2.9, "Al(iPr-amd)*": 0.051}, "one_of_its_routes": "3/2 NiAl(s) + Ni(iPr-amd)2(g) → 1/2 Ni5Al3(s) + HiPr-amd(g) + CH3CHCH2(g) + CH3CCH(g) + CH3CN(g) + 3/2 H2(g) + N*", "steps": [{"step": "Ni(iPr-amd)2(g) → Ni(iPr-amd)2*", "values": "as above"}, {"step": "Ni(iPr-amd)2* → Ni(iPr-amd)* + iPr-amd*", "values": "as above"}, {"step": "Ni(iPr-amd)* → Ni(CH3CH(CH2)NC(CH3)NCH(CH3)CH3)* + H*", "values": "as above"}, {"step": "Ni(CH3CH(CH2)NC(CH3)NCH(CH3)CH3)* → Ni* + CH3CH(CH2)NC(CH3)NCH(CH3)CH3*", "values": "as above"}, {"step": "CH3CH(CH2)NC(CH3)NCH(CH3)CH3* → CH3CH(CH3)NC(CH3)N* + CH3CHCH2*", "values": "as above"}, {"step": "CH3CH(CH3)NC(CH3)N* → CH3C(CH3)NC(CH3)N* + H*", "values": "as above"}, {"step": "CH3C(CH3)NC(CH3)N* → CH3C(CH2)NC(CH3)N* + H*", "values": "as above"}, {"step": "CH3C(CH2)NC(CH3)N* → CH3C(CH)NC(CH3)N* + H*", "values": "as above"}, {"step": "CH3C(CH)NC(CH3)N* → CH3C(CH)N* + CH3CN*", "values": "as above"}, {"step": "CH3C(CH)N* → CH3C(C)N* + H*", "values": "as above"}, {"step": "iPr-amd* + H* → HiPr-amd*", "values": "as above"}, {"step": "HiPr-amd* → HiPr-amd(g)", "values": "as above"}, {"step": "CH3C(C)N* → CH3CC* + N*", "values": "as above"}, {"step": "CH3CHCH2* → CH3CHCH2(g)", "values": "as above"}, {"step": "CH3CC* + H* → CH3CCH*", "values": "as above"}, {"step": "CH3CCH* → CH3CCH(g)", "values": "as above"}, {"step": "CH3CN* → CH3CN(g)", "values": "as above"}, {"step": "2 H* → H2*", "times": "3/2", "values": "as above"}, {"step": "H2* → H2(g)", "times": "3/2", "values": "as above"}, {"step": "Ni* → Ni(s)", "values": "as above"}, {"step": "5/2 NiAl(s) → 1/2 Ni5Al3(s) + Al*", "times": "3/5", "reaction_energy_eV": {"rev-vdW-DF2": 1.19, "r²SCAN+rVV10": 1.42, "optB88-vdW": 1.12, "RPBE": 1.33}}, {"step": "2/3 Ni(s) + Al* → 1/3 Ni2Al3(s)", "times": "3/2", "values": "as above"}, {"step": "5/9 Ni2Al3(s) → 2/9 Ni5Al3(s) + Al*", "times": "9/10", "reaction_energy_eV": {"rev-vdW-DF2": 0.91, "r²SCAN+rVV10": 1.05, "optB88-vdW": 0.9, "RPBE": 1.02}}]}, "by_thermodynamics": {"about": "Each reactant's most favourable overall reaction by itself or with the film, whatever its rate, among the calculated solids and this network's gases, by rev-vdW-DF2's free energy at 300 °C.", "Ni(iPr-amd)2": {"reaction": "23/2 NiAl(s) + Ni(iPr-amd)2(g) → 5/2 Ni5Al3(s) + 4 AlN(s) + 15/2 C(s) + 17/2 CH4(g)", "electronic energy, and free energy at 200, 300 and 400 °C with each gas at 1 bar, in eV": {"rev-vdW-DF2": [-12.91, -17.78, -18.63, -19.46], "r²SCAN+rVV10": [-13.22, -18.09, -18.94, -19.77], "optB88-vdW": [-13.97, -18.84, -19.69, -20.52], "RPBE": [-11.65, -16.52, -17.37, -18.2]}, "agreement": "The functionals agree on the sign at 300 °C, where they differ by up to 2.32 eV, or 12% of its mean size."}, "Al(CH3)2Cl": {"reaction": "4/3 NiAl(s) + Al(CH3)2Cl(g) → 2/3 Ni2Al3(s) + 1/3 AlCl3(s) + 1/2 C(s) + 3/2 CH4(g)", "electronic energy, and free energy at 200, 300 and 400 °C with each gas at 1 bar, in eV": {"rev-vdW-DF2": [-1.4, -1.21, -1.17, -1.13], "r²SCAN+rVV10": [-1.47, -1.28, -1.24, -1.2], "optB88-vdW": [-1.41, -1.22, -1.18, -1.15], "RPBE": [-0.9, -0.7, -0.67, -0.63]}, "agreement": "The functionals agree on the sign at 300 °C, where they differ by up to 0.57 eV, or 54% of its mean size."}, "H2": "none"}, "decomposition_in_the_gas": {"method": "Single points in Gaussian bases in our DFT code, on PBE0-D3(BJ) structures, for the single steps that a search with the learned potential OrbMol-v2 found likeliest. Saddles have transition-state theory's rates, and bonds that break without one a ceiling, from rejoining at every collision. The rates are for 10 Pa of the vapour in 100 Pa of N2, and are forward ones alone, so less is lost where the products rejoin. Surfaces, chains and routes of several steps aren't counted, and can be far faster. Against 5 measured rates of silanes' and aluminium alkyls' eliminations at high pressure, the rates were off by a mean factor of 18.1 in ωB97M-V, 19.8 in PBE0-D3(BJ) and 86.0 in r²SCAN-D4. As free-energy barriers, in ωB97M-V, 8 differences between them of over 0.2 eV (0.68 on average) were 29% off, and 100% had the right sign. So ωB97M-V missed our pass mark (tenfold, with differences under 50% off and 85% right in sign). No transition metal's rate was checked, nor the slowing at low pressure. These rates aren't in the simulation.", "Ni(iPr-amd)2": {"no_result": "It isn't given here."}, "Al(CH3)2Cl": {"fastest_at_400_°C": "Al(CH3)2Cl → Al(CH3)Cl + CH3", "doubts": ["Some of these results are doubtful; see the notes after them."], "log10 of a ceiling on the calculated channels' forward rate per second at 200, 300 and 400 °C": {"ωB97M-V": [-21.8, -14.8, -9.9], "PBE0-D3(BJ)": [-19.4, -12.7, -8.2], "r²SCAN-D4": [-18.0, -11.5, -7.2], "ωB97M(2)": [-21.3, -14.4, -9.6], "CCSD(T)": [-20.6, -13.8, -9.1]}, "notes_on_the_results": {"doubts": ["The splitting of Al2(CH3)4Cl2 isn't counted as decomposition. In ωB97M-V, 0.942% of the formula units in 10 Pa are single Al(CH3)2Cl at 100 °C, and 100% at 400 °C. The total lacks their reactions with each other, and the oligomers' own channels."]}}, "H2": {"fastest_at_400_°C": "H2 → 2 H", "log10 of a ceiling on the calculated channels' forward rate per second at 200, 300 and 400 °C": {"ωB97M-V": [-39.8, -31.6, -25.8], "PBE0-D3(BJ)": [-38.0, -30.1, -24.5], "r²SCAN-D4": [-39.4, -31.3, -25.6], "ωB97M(2)": [-39.8, -31.6, -25.8], "CCSD(T)": [-40.2, -31.9, -26.1]}}}}, "simulated_growth": {"about": "Simulated every 25 °C. Growth is the metal's atoms a nm² in the last cycle, and counts from 0.15. It's unlimited, as in chemical vapour deposition, if it's over 30 or if a dose of the precursor by itself still deposits over a quarter as much after 200 to 1,900 s of it, on the shared steps, which lack any traps or routes that this cycle's add. That deposit may then still be changing, by tenfold or more. What one reactant deposits otherwise is named at about that share, and etching is a net loss of the metal. Such rates assume an endless supply of gas. Self-limited growth needn't be saturated, since the cycle may clear the residues that stop a reactant by itself. A window is where growth is self-limited, the metal's share of the deposit is within 9 at.% of the film's, the precursor doesn't go on depositing with its residues, and no foreign solid is named. One is named only if it's favoured at the end of every dose (in unlimited growth, of the precursor's), among the elements and the incomplete set of compounds, nearly all binary, that were calculated. The face also has to hold over one atom a nm² of each of its foreign elements, even if only in whole ligands, so a solid may be favoured within a window too. Of several, the one that gains most for each of its atoms is named, though another may be more stable. Where the cycles swing, and no solid passes that test in all of them, one that passes it in over half of them is named. All four functionals put every checked deposition from a halide, a carbonyl or RuO4 too far uphill, by about half of its enthalpy's mean size, so a lack of growth, or etching, may be false even where they agree.", "doubt": "As the precursor lands, a ligand already lets go of much of its hold on the metal, so its binding includes that, and its first barriers aren't those of the whole molecule. Whether a search finds such a form is partly chance, and can make similar precursors' binding differ by over 2 eV. The precursor's carbon has no sink in the model's main runs, so any that stays shuts the face, and limits the growth by assumption. A lack of deposition by the precursor alone, or a window's upper end, is therefore no sign that it's stable. In the other limit, if its carbon can also become graphite with no barrier, which may be too easy, the precursor alone first goes on depositing at 450 °C in rev-vdW-DF2. Only bare C atoms and chains become graphite, so any other fragments can jam the face, and delay that by over 100 K. In rev-vdW-DF2 at 325 to 400 °C a dose converts or removes nearly all of the main solid in the one layer within reach, so with a deeper reach it might go on.", "rev-vdW-DF2": {"outcomes": {"50 to 175 °C": "no growth of NiAl, with solid AlN favoured", "200 °C": "self-limited growth, with solid AlN favoured", "225 to 275 °C": "self-limited growth, off the film's composition, with solid AlN favoured", "300 °C": "self-limited growth, off the film's composition, with solid C favoured", "325 to 425 °C": "self-limited growth, off the film's composition, with solid C favoured; a dose converts or removes nearly all of the main solid within reach, so the amounts may depend on that assumed depth", "450 to 650 °C": "self-limited growth, off the film's composition; a dose converts or removes nearly all of the main solid within reach, so the amounts may depend on that assumed depth"}, "°C": [100, 150, 200, 250, 300, 350, 400], "Ni in a cycle": [0, 0.1, 0.28, 1.9, 4.2, 4.0, 3.6], "Al in a cycle": [0, 0.078, 0.38, 3.1, 8.4, 12, 11], "Ni from the precursor alone, with no sink for its carbon": [0, 0.014, 0, 0, 0, 0, 0], "Ni from the precursor alone, if its residues can form solids, and its carbon graphite, with no barrier": [0, 0.014, 0.0052, 0.025, 0.015, 0, 0.019], "atoms from Al(CH3)2Cl alone, in one dose after a long exposure of the clean face": [0, 0.027, 0.024, 0.076, 0.052, 0, 0], "earlier_cycles_that_did_grow_where_the_last_doesn't,_if_ten_or_more": {"175 °C": 11}, "C left in broken ligands by its first dose": [16, 15, 11, 11, 7.4, 6.0, 6.1], "at_175_°C_where_the_cycles_give_no_growth": {"left_on_each_nm2": {"Al(CH3)*": 6.4, "NH*": 5.6, "CH3C(CH)N*": 0.46, "CH3C(C)N*": 0.39}, "most_limiting_step": "CH* + NH* → CHNH*, in the dose and purge of Al(CH3)2Cl. Its barrier on the bare face is 1.23 eV. Made ten times faster both ways, it raises the growth a few cycles later from 0.1 to 0.24, the most of 58 tried that pile up no residue. Over the last 20 of 200 more cycles the mean growth is 0.21 with that haste, and 0.1 without."}}, "r²SCAN+rVV10": {"outcomes": {"50 to 175 °C": "no growth of NiAl, with solid AlN favoured", "200 °C": "self-limited growth, off the film's composition, with solid AlN favoured", "225 to 250 °C": "self-limited growth, with solid AlN favoured", "275 to 325 °C": "self-limited growth, off the film's composition, with solid AlN favoured", "350 °C": "growth, off the film's composition, with solid AlN favoured; the co-reactant by itself, from the clean face, goes on depositing its own metal", "375 to 425 °C": "growth, off the film's composition, with solid C favoured; the co-reactant by itself, from the clean face, goes on depositing its own metal", "450 to 525 °C": "the cycles deposit an excess of the co-reactant's metal, off the film's composition, with solid C favoured; the co-reactant by itself, from the clean face, goes on depositing its own metal", "550 to 650 °C": "the cycles deposit an excess of the co-reactant's metal, off the film's composition"}, "°C": [100, 150, 200, 250, 300, 350, 400], "Ni in a cycle": [0, 0.071, 0.3, 1.8, 2.5, 2.7, 2.4], "Al in a cycle": [0, 0.071, 0.44, 2.2, 4.7, 5.5, 14], "Ni from the precursor alone, with no sink for its carbon": [0, 0, 0, 0, 0, 0, 0], "Ni from the precursor alone, if its residues can form solids, and its carbon graphite, with no barrier": [0, 0, 0, 0, 0.0092, 0, 0], "atoms from Al(CH3)2Cl alone, in one dose after a long exposure of the clean face": [0, 0, 0.017, 0.057, 0.52, 0.71, 4.5], "still_changing_in_the_last_cycle": "125 and 200 °C", "where_the_layer_swings_from_cycle_to_cycle_so_that_the_last_ones'_mean_is_given": "325 to 350 °C", "C left in broken ligands by its first dose": [16, 16, 12, 11, 10, 10, 9.9], "at_175_°C_where_the_cycles_give_no_growth": {"left_on_each_nm2": {"Al(CH3)*": 6.7, "NH*": 3.4, "CH3C(CH)N*": 0.88, "CH3C(C)N*": 0.84}, "most_limiting_step": "CH* + NH* → CHNH*, in the dose and purge of Al(CH3)2Cl. Its barrier on the bare face is 1.29 eV. Made ten times faster both ways, it raises the growth a few cycles later from 0.11 to 0.22, the most of 55 tried that pile up no residue. Over the last 20 of 200 more cycles the mean growth is 0.17 with that haste, and 0.11 without."}}, "optB88-vdW": {"outcomes": {"50 to 225 °C": "no growth of NiAl, with solid AlN favoured", "250 to 325 °C": "self-limited growth, off the film's composition, with solid AlN favoured", "350 to 475 °C": "self-limited growth, off the film's composition, with solid C favoured", "500 to 650 °C": "self-limited growth, off the film's composition; a dose converts or removes nearly all of the main solid within reach, so the amounts may depend on that assumed depth"}, "°C": [100, 150, 200, 250, 300, 350, 400], "Ni in a cycle": [0.015, 0.11, 0.029, 0.47, 3.6, 7.9, 7.8], "Al in a cycle": [0, 0.0075, 0.031, 0.69, 5.4, 12, 12], "Ni from the precursor alone, with no sink for its carbon": [0, 0.026, 0.023, 0, 0, 0, 0], "Ni from the precursor alone, if its residues can form solids, and its carbon graphite, with no barrier": [0, 0.026, 0.023, 0.015, 0.02, 0, 0.012], "still_changing_in_the_last_cycle": "150 to 175 °C", "earlier_cycles_that_did_grow_where_the_last_doesn't,_if_ten_or_more": {"150 °C": 15, "200 °C": 17, "225 °C": 18}, "C left in broken ligands by its first dose": [13, 15, 10, 7.7, 2.6, 2.0, 2.3], "at_225_°C_where_the_cycles_give_no_growth": {"left_on_each_nm2": {"NH*": 7.7, "Al(CH3)*": 6.3, "Al*": 0.42, "N*": 0.24}, "most_limiting_step": "CH* + NH* → CHNH*, in the dose and purge of Al(CH3)2Cl. Its barrier on the bare face is 1.31 eV. Made ten times faster both ways, it raises the growth a few cycles later from 0.11 to 0.24, the most of 58 tried that pile up no residue. Over the last 20 of 200 more cycles the mean growth is 0.32 with that haste, and 0.11 without."}}, "RPBE": {"outcomes": {"50 to 125 °C": "no growth of NiAl", "150 to 375 °C": "no growth of NiAl, with solid C favoured", "400 to 650 °C": "no growth of NiAl"}, "°C": [100, 150, 200, 250, 300, 350, 400], "Ni in a cycle": [0, 0, 0, 0, 0, 0, 0], "Al in a cycle": [0, 0, 0.0064, 0, 0, 0, 0], "Ni from the precursor alone, with no sink for its carbon": [0, 0, 0, 0, 0, 0, 0], "Ni from the precursor alone, if its residues can form solids, and its carbon graphite, with no barrier": [0, 0, 0, 0, 0, 0, 0], "still_changing_in_the_last_cycle": "225 °C", "C left in broken ligands by its first dose": [0, 0, 0, 0, 0, 0, 0], "at_400_°C_where_the_cycles_give_no_growth": {"left_on_each_nm2": {"Al*": 6.6, "Al(CH3)*": 0.98}}}, "rev-vdW-DF2, if every adsorbate crowds every other": {"50 to 75 °C": "no growth of NiAl, with solid C favoured", "100 to 200 °C": "no growth of NiAl, with solid AlN favoured", "225 to 250 °C": "self-limited growth, with solid AlN favoured", "275 to 300 °C": "self-limited growth, with solid C favoured", "325 °C": "self-limited growth, off the film's composition, with solid C favoured", "350 to 450 °C": "self-limited growth, off the film's composition", "475 to 500 °C": "unlimited growth, off the film's composition, with solid AlN favoured", "525 °C": "unlimited growth, off the film's composition, with solid AlN favoured; the precursor by itself deposits more if its residues can form Ni3C (which is unstable to its elements at 300 °C, and so stands for an impure film)", "550 °C": "self-limited growth, off the film's composition; the precursor by itself deposits more if its residues can form Ni3C (which is unstable to its elements at 300 °C, and so stands for an impure film)", "575 to 625 °C": "self-limited growth", "650 °C": "self-limited growth; a dose converts or removes nearly all of the main solid within reach, so the amounts may depend on that assumed depth"}, "rev-vdW-DF2, if a metal atom can join or leave the film with one halogen, as at a kink": {"50 to 175 °C": "no growth of NiAl, with solid AlN favoured", "200 °C": "self-limited growth, with solid AlN favoured", "225 to 275 °C": "self-limited growth, off the film's composition, with solid AlN favoured", "300 °C": "self-limited growth, off the film's composition, with solid C favoured", "325 to 425 °C": "self-limited growth, off the film's composition, with solid C favoured; a dose converts or removes nearly all of the main solid within reach, so the amounts may depend on that assumed depth", "450 to 650 °C": "self-limited growth, off the film's composition; a dose converts or removes nearly all of the main solid within reach, so the amounts may depend on that assumed depth"}}, "one_simulated_cycle": {"about": "Cycle 9 of rev-vdW-DF2's simulation at 300 °C, on each nm². Only the largest amounts are given.", "doses": [{"dose": "Ni(iPr-amd)2", "gases_given_off_less_taken_up": {"H2(g)": 12, "CH3CN(g)": 4.4, "CH3CHCH2(g)": 4.4, "Ni(iPr-amd)2(g)": -4.2, "CH3CCH(g)": 1.9, "HiPr-amd(g)": 1.8, "Al(iPr-amd)(CH3)2(g)": 1.1}, "left_after_its_purge": {"Al*": 9.9, "N*": 4.0, "Al(CH3)*": 3.6, "CHCC*": 1.4, "C2*": 1.1, "Al(iPr-amd)*": 0.8}, "change_in_solids": {"Ni2Al3(s)": 2.5, "NiAl3(s)": -1.7, "Ni3Al4(s)": 0.3, "NiAl(s)": 0.084, "Al(s)": -0.026}}, {"dose": "Al(CH3)2Cl", "gases_given_off_less_taken_up": {"Al(CH3)2Cl(g)": -45, "H2(g)": 28, "Al(CH3)Cl2(g)": 21, "Al(CH3)3(g)": 11, "CH3CCH(g)": 6.9, "HCN(g)": 2.7, "C2H2(g)": 2.6}, "left_after_its_purge": {"Al*": 13, "Al(CH3)*": 6.3, "C2*": 2.6, "N*": 1.5, "CHCC*": 1.1, "NH*": 0.21}, "change_in_solids": {"NiAl3(s)": 3.1, "Ni2Al3(s)": -1.1, "Ni3Al4(s)": -0.26, "NiAl(s)": -0.081, "Al(s)": 0.049}}, {"dose": "H2", "gases_given_off_less_taken_up": {"H2(g)": -6.1, "CH3CCH(g)": 1.7, "HCN(g)": 0.92, "C2H4(g)": 0.81, "C2H2(g)": 0.31, "NH3(g)": 0.29, "CH4(g)": 0.1}, "left_after_its_purge": {"Al*": 13, "Al(CH3)*": 6.3, "N*": 0.53, "AlCl*": 0.12, "NH*": 0.1}, "change_in_solids": {}}]}, "simulated_window_up_to_400_°C": {"rev-vdW-DF2": "none", "r²SCAN+rVV10": "none", "optB88-vdW": "none", "RPBE": "none", "agreement": "No functional has one.", "rev-vdW-DF2, if every adsorbate crowds every other": "none", "rev-vdW-DF2, if a metal atom can join or leave the film with one halogen, as at a kink": "none", "self-limited growth, without the window's other conditions": {"rev-vdW-DF2": "200 to 400 °C", "r²SCAN+rVV10": "200 to 325 °C", "optB88-vdW": "250 to 400 °C", "RPBE": "none"}}}